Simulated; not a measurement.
{"formula": "TiIrAs", "space_group": "F-43m", "property": "lattice thermal conductivity", "of": {"temperature_K": 300}, "method": {"name": "the phonons' Boltzmann equation with three-phonon, four-phonon and isotope scattering, and wave-like tunnelling between branches, on forces from r²SCAN", "program": "The DFT code, phono3py 4.13 and FourPhonon 1.3, with our own scripts for the force constants", "known_error": "In our test of r²SCAN near 300 K on 44 crystals that are bonded in three dimensions, it lay typically 13% above single crystals' measured values and 50% above polycrystals', and one in ten was off by a factor of 2."}, "notes": ["The conductivity is a mean over directions, for the perfect lattice as it is at 0 K, whether or not that survives to this temperature.", "The force constants were fitted to the forces in 78 randomly displaced supercells, with Born charges found by perturbation theory with r²SCAN.", "The strongest bonds set the cubic forces' share, which says little of a loosely held atom.", "The carriers' medians are weighted by the heat that each mode carries, and that of the free path needn't be the product of the other two. These medians follow whichever modes still carry the heat, so more scattering can raise them.", "Branches are counted from the lowest at each wavevector.", "The phonons' mesh has 4,913 wavevectors, and a listed mode's share of the heat is that of all its equivalent wavevectors together. The modes nearest Γ also stand for the longer waves that the mesh misses, so their shares, and those of the lowest frequencies, depend on the mesh.", "Tunnelling between branches is in the conductivity, and is left out of the shares of the heat and of the medians.", "The grains' walls are taken to scatter every phonon.", "The crystal is taken as perfectly ordered, and any mixing of its elements on one kind of site, as in a solid solution, would usually lower the conductivity, and greatly if their masses differ widely.", "Wavevectors q are in the reciprocal axes of the conventional cell.", "The values leave out spin–orbit coupling.", "The remaining notes are on the crystal's structure and ground state.", "The gap in r²SCAN is typically 20 to 30% too narrow, by our tests.", "With spin–orbit coupling a gap in r²SCAN is usually too narrow, so it needn't be nearer the real one than the gap without."], "values": {"conductivity_W_per_m_K": 25, "isotopically_pure_conductivity_W_per_m_K": 26, "conductivity_in_100_nm_grains_W_per_m_K": 12, "frequency_below_which_heat_is_carried_in_100_nm_grains_cm-1": {"50%": 93, "90%": 161}, "percent_of_heat_by_the_lowest_three_branches_in_100_nm_grains": 90, "lattice_thermal_diffusivity_mm2_per_s": 11, "isochoric_heat_capacity_MJ_per_m3_K": 2.23, "heat_carriers": {"median_free_path_nm": 87, "median_speed_km_per_s": 2.5, "median_lifetime_ps": 29, "percent_of_heat_capacity_that_carries_half_the_heat": 2.1}, "frequency_below_which_heat_is_carried_cm-1": {"50%": 72, "90%": 137}, "percent_of_heat_by_frequency_cm-1": {"0 to 20": 7, "20 to 40": 20, "40 to 60": 16, "60 to 80": 14, "80 to 100": 17, "100 to 120": 9, "120 to 140": 8, "140 to 160": 4, "160 to 180": 1, "over 180": 5}, "percent_of_heat_by_branch": {"1": 28, "2": 28, "3": 38, "4": 2, "5": 0, "6": 1, "7 to 9": 2}, "modes_that_carry_the_most_heat": [{"branch": 3, "at": "q = (1/17, 1/17, 1/17)", "equivalent_wavevectors": 8, "frequency_cm-1": 31, "speed_km_per_s": 5.3, "lifetime_ps": 210, "percent_of_heat": 5.7}, {"branch": 3, "at": "q = (2/17, 0, 0)", "equivalent_wavevectors": 6, "frequency_cm-1": 33, "speed_km_per_s": 4.9, "lifetime_ps": 210, "percent_of_heat": 3.4}, {"branch": 3, "at": "q = (3/17, 1/17, 1/17)", "equivalent_wavevectors": 24, "frequency_cm-1": 56, "speed_km_per_s": 4.9, "lifetime_ps": 54, "percent_of_heat": 2.6}, {"branch": 1, "at": "q = (1/17, 1/17, 1/17)", "equivalent_wavevectors": 8, "frequency_cm-1": 14, "speed_km_per_s": 2.5, "lifetime_ps": 400, "percent_of_heat": 2.3}, {"branch": 2, "at": "q = (1/17, 1/17, 1/17)", "equivalent_wavevectors": 8, "frequency_cm-1": 14, "speed_km_per_s": 2.5, "lifetime_ps": 400, "percent_of_heat": 2.3}, {"branch": 1, "at": "q = (2/17, 2/17, 0)", "equivalent_wavevectors": 12, "frequency_cm-1": 21, "speed_km_per_s": 2.2, "lifetime_ps": 400, "percent_of_heat": 2.2}, {"branch": 3, "at": "q = (2/17, 2/17, 0)", "equivalent_wavevectors": 12, "frequency_cm-1": 49, "speed_km_per_s": 5.0, "lifetime_ps": 64, "percent_of_heat": 1.8}, {"branch": 1, "at": "q = (3/17, 1/17, 1/17)", "equivalent_wavevectors": 24, "frequency_cm-1": 28, "speed_km_per_s": 2.7, "lifetime_ps": 120, "percent_of_heat": 1.7}], "heat_capacity_weighted_anharmonic_linewidth_percent_of_frequency": 0.4, "cubic_forces_at_classical_thermal_displacements_percent_of_harmonic": 13, "four_phonon_percent_of_heat_carrying_phonons_scattering": 3, "tunnelling_percent_of_conductivity": 1}, "structure": {"cell": {"a": 5.901}, "sites": [["Ti", "4a", 0, 0, 0], ["Ir", "4c", 0.25, 0.25, 0.25], ["As", "4b", 0.5, 0.5, 0.5]], "relaxed_in": "r²SCAN", "starting_structure": "a calculated one from the Open Quantum Materials Database"}, "ground_state": {"method": "r²SCAN", "program": "dft", "energy_above_hull_meV_per_atom": 0, "magnetic_order": "none"}, "notes_on_the_results": {"notes": ["The conductivity would be 3% higher without four-phonon scattering, and 4% lower in the relaxation-time approximation.", "Our own correction for the longest sound waves, which phono3py's mesh samples poorly, gives 8% of the conductivity.", "By the fitted force constants, the lowest optical mode at Γ is 200 cm⁻¹, with 72% of its kinetic energy on As and 28% on Ir; and the lowest mode of the waves that double the cell, at L, is 92 cm⁻¹, moving the atoms mostly across the wavevector, with 80% of its kinetic energy on Ir and 13% on As. A mode can be low because its atoms are heavy, so these shares needn't show which atom is held most loosely.", "A separate calculation of its harmonic spectrum, by frozen waves, found no imaginary mode at its own wavevectors."]}, "run_times": {"this_property": ["Drawing of randomly displaced supercells: 1 s on 4 vCPUs (AMD EPYC).", "r²SCAN single point, 78 runs: from 15 s (18 atoms, 18 k-points) to 42 s (30 atoms, 18 k-points) on 4 vCPUs (AMD EPYC), summing to 35 min.", "r²SCAN single point, 4 runs (30 atoms): from 20 s (36 k-points) to 27 s (48 k-points) on 16 vCPUs (AMD EPYC), summing to 91 s.", "r²SCAN DFPT permittivity and Born charges with their ground state (3 atoms, 432 k-points, further k-points of its own for the field's response): 12 s on 4 vCPUs (AMD EPYC).", "phono3py and FourPhonon, phonon Boltzmann transport with three-phonon scattering and randomly sampled four-phonon processes, after a fit of force constants to given forces (3 atoms, 4,913 three-phonon q-points): 1.9 min on 16 vCPUs (AMD EPYC).", "Together these used 3.2 vCPU-hours."]}}